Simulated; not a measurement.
{"formula": "Ni", "space_group": "Fm-3m", "property": "orbital make-up of the electronic states", "method": {"name": "r²SCAN, with Löwdin's projections of the states", "program": "our DFT code", "known_error": "In our tests on 61 crystals, our DFT code and VASP agreed within 0.05 eV on a centre and 1 point on a share nine times in ten, but another choice of orbitals often changes a share by 10 to 60% of itself, and typically moves a centre by 0.1 eV, or by 0.3 for an early metal's d and 0.7 for a metal's p."}, "notes": ["Our DFT code projects the states on free atoms' orbitals, made orthogonal by Löwdin's method, and our own script averages over energy, so counts and shares are approximate.", "A shell's centre is the mean energy of the middle 80% of its filled states, over all its element's atoms, and its marks are the means around their 10% and 90% points. Its count includes its share of the bonds, so a formally empty shell has one too.", "Energies are from the Fermi level, and states are counted down to −12 eV. A shell may have gaps between its marks, so its centre is a mean and needn't be a level. Weight in a distant band can pull a mark far out, and the centre too.", "Densities of states are of both spins, and are converged to about 5%, except beside narrow peaks and in dips. Those at the Fermi level are averaged over about 0.1 eV, so beside a steep edge they take in its tail.", "The rest of the states lies in shells that aren't named, such as most elements' outer s, or in no orbital, as between the atoms. Most metals' empty p shells aren't projected on, so their neighbours' counts and shares take in part of that weight.", "The remaining notes are on the crystal's structure and ground state.", "r²SCAN can give a metal moments that are too large, or that the real one lacks, and can choose the wrong order."], "caution": "The crystal's structure or ground state is in some doubt; see the notes after the results.", "values": {"filled_shells": {"Ni 3d": {"electrons_per_atom": 8.8, "centre_eV": -2.44, "lower_mark_eV": -4.5, "upper_mark_eV": -0.8}}, "states_at_the_fermi_level_per_eV_per_atom": 1.18, "mean_states_per_eV_per_atom_in_ranges_from_the_fermi_level": {"−1.5 to 0 eV": 1.69, "−0.3 to 0 eV": 1.01, "0 to 0.3 eV": 1.57, "0 to 1.5 eV": 0.69}, "shares_at_the_fermi_level_percent": {"Ni 3d": 93, "the rest": 7}, "states_at_the_fermi_level_per_eV_per_atom_of_its_element": {"Ni 3d": 1.1}}, "structure": {"cell": {"a": 3.478}, "sites": [["Ni", "4a", 0, 0, 0]], "relaxed_in": "r²SCAN", "starting_structure": "a calculated one from the Open Quantum Materials Database"}, "ground_state": {"method": "r²SCAN", "program": "our DFT code", "energy_above_hull_meV_per_atom": 0, "magnetic_order": "ferromagnetic"}, "notes_on_the_results": {"notes": ["Within 1.5 eV of the Fermi level the density of states, per eV and atom and averaged over about 0.1 eV, is highest (3.43) at −1.15 eV. Within 1.5 eV of the Fermi level it is lowest (0.28) at the upper end of that range.", "The remaining notes are on the crystal's structure and ground state.", "The crystal's relaxation began in space group Im-3m with 1 atom in the primitive cell, and didn't keep that symmetry.", "Only estimates put some other structures of this formula higher, so one may still be lower. They rest partly on a stored DFT result in our DFT code's r²SCAN, and partly on a structure that a learned potential relaxed, and DFT didn't."]}, "run_times": {"this_property": ["Our DFT code, r²SCAN single point with density of states (4 atoms, 980 k-points, 7,290-point k-mesh for the density of states, spin-polarised): 28 s on 4 vCPUs (AMD EPYC)."]}}